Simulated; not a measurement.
{"formula": "C12H12CdN12", "space_group": "P-1", "property": "electric field gradients and quadrupole couplings", "method": {"name": "r²SCAN+rVV10", "program": "dft", "known_error": "In our tests on 74 crystals, 83 quadrupole couplings of various elements lay typically 10% from the measured ones, and within 25% four times in five, though small ones can be far off."}, "notes": ["The gradients are for atoms at rest. Vzz is the tensor's principal value of largest size. A coupling is the size of eQVzz/h, for the isotope's tabulated quadrupole moment Q (Stone, IAEA, INDC(NDS)-0833, 2021). A site's number counts its element's sites in the structure's order.", "Our tests had no ²H, and no ¹⁴N in a molecule. Where water or a CH₃, NH₃ or NH₄ group turns, a measured coupling is an average, and can be far smaller.", "The remaining notes are on the crystal's structure and ground state.", "The gap in r²SCAN+rVV10 is typically 20 to 30% too narrow, by our tests."], "caution": "Some of these results are doubtful; see the notes after them.", "structure": {"cell": {"a": 6.346, "b": 7.591, "c": 9.673, "alpha": 104.85, "beta": 96.82, "gamma": 112.52}, "sites": [["Cd", "1a", 0, 0, 0], ["C", "2i", 0.0894, 0.9549, 0.6599], ["C", "2i", 0.2603, 0.7325, 0.141], ["C", "2i", 0.2631, 0.8249, 0.7725], ["C", "2i", 0.3451, 0.4634, 0.1319], ["C", "2i", 0.4006, 0.5253, 0.5219], ["C", "2i", 0.4911, 0.7524, 0.5893], ["N", "2i", 0.1165, 0.9112, 0.7866], ["N", "2i", 0.1872, 0.836, 0.1018], ["N", "2i", 0.2082, 0.8986, 0.5689], ["N", "2i", 0.3521, 0.3076, 0.0841], ["N", "2i", 0.3186, 0.8164, 0.643], ["N", "2i", 0.3483, 0.6341, 0.2], ["H", "2i", 0.0172, 0.9699, 0.3645], ["H", "2i", 0.2549, 0.4684, 0.4252], ["H", "2i", 0.3357, 0.7742, 0.8527], ["H", "2i", 0.3327, 0.4517, 0.6012], ["H", "2i", 0.3612, 0.1899, 0.3159], ["H", "2i", 0.4522, 0.172, 0.4903]], "relaxed_in": "r²SCAN+rVV10", "starting_structure": "a measured one from the Crystallography Open Database"}, "values": {"sites": {"Cd": {"Vzz_1e21_V_per_m2": -7.0, "asymmetry": 0.59}, "C1": {"Vzz_1e21_V_per_m2": -2.19, "asymmetry": 0.45}, "C2": {"Vzz_1e21_V_per_m2": -2.8, "asymmetry": 0.19}, "C3": {"Vzz_1e21_V_per_m2": -2.42, "asymmetry": 0.36}, "C4": {"Vzz_1e21_V_per_m2": -2.92, "asymmetry": 0.12}, "C5": {"Vzz_1e21_V_per_m2": -0.72, "asymmetry": 0.67}, "C6": {"Vzz_1e21_V_per_m2": 3.94, "asymmetry": 0.29}, "N1": {"Vzz_1e21_V_per_m2": -5.6, "asymmetry": 0.36, "Vzz_axis": "at 52° to its shortest bond (to C)", "isotope": "14N", "quadrupole_coupling_size_MHz": 2.77, "highest_NQR_line_MHz": 2.33}, "N2": {"Vzz_1e21_V_per_m2": -2.53, "asymmetry": 0.9, "Vzz_axis": "towards a neighbouring C", "isotope": "14N", "quadrupole_coupling_size_MHz": 1.25, "highest_NQR_line_MHz": 1.22}, "N3": {"Vzz_1e21_V_per_m2": -8.96, "asymmetry": 0.76, "Vzz_axis": "at 33° to its shortest bond (to C)", "isotope": "14N", "quadrupole_coupling_size_MHz": 4.43, "highest_NQR_line_MHz": 4.17}, "N4": {"Vzz_1e21_V_per_m2": -3.33, "asymmetry": 0.56, "Vzz_axis": "towards a neighbouring C", "isotope": "14N", "quadrupole_coupling_size_MHz": 1.65, "highest_NQR_line_MHz": 1.46}, "N5": {"Vzz_1e21_V_per_m2": -5.53, "asymmetry": 0.76, "Vzz_axis": "at 85° to its shortest bond (to C)", "isotope": "14N", "quadrupole_coupling_size_MHz": 2.73, "highest_NQR_line_MHz": 2.57}, "N6": {"Vzz_1e21_V_per_m2": 7.93, "asymmetry": 0.34, "Vzz_axis": "at 27° to its shortest bond (to C)", "isotope": "14N", "quadrupole_coupling_size_MHz": 3.92, "highest_NQR_line_MHz": 3.28}, "H1": {"Vzz_1e21_V_per_m2": 2.8, "asymmetry": 0.09, "isotope": "2H", "quadrupole_coupling_size_MHz": 0.193, "highest_NQR_line_MHz": 0.149}, "H2": {"Vzz_1e21_V_per_m2": 2.71, "asymmetry": 0.03, "isotope": "2H", "quadrupole_coupling_size_MHz": 0.188, "highest_NQR_line_MHz": 0.142}, "H3": {"Vzz_1e21_V_per_m2": 2.76, "asymmetry": 0.08, "isotope": "2H", "quadrupole_coupling_size_MHz": 0.19, "highest_NQR_line_MHz": 0.146}, "H4": {"Vzz_1e21_V_per_m2": 2.7, "asymmetry": 0.03, "isotope": "2H", "quadrupole_coupling_size_MHz": 0.187, "highest_NQR_line_MHz": 0.142}, "H5": {"Vzz_1e21_V_per_m2": 2.69, "asymmetry": 0.08, "isotope": "2H", "quadrupole_coupling_size_MHz": 0.186, "highest_NQR_line_MHz": 0.143}, "H6": {"Vzz_1e21_V_per_m2": 2.62, "asymmetry": 0.09, "isotope": "2H", "quadrupole_coupling_size_MHz": 0.181, "highest_NQR_line_MHz": 0.14}}}, "ground_state": {"method": "r²SCAN+rVV10", "program": "dft", "energy_above_hull_meV_per_atom": 231, "magnetic_order": "none"}, "notes_on_the_results": {"notes": ["By Löwdin's projections, N1's p orbital along the axis of Vzz holds 1.56 electrons, and the two across it 1.22 each on average; N3's p orbital along the axis of Vzz holds 1.54 electrons, and the two across it 1.12 each on average; N6's p orbital along the axis of Vzz holds 1.13 electrons, and the two across it 1.48 each on average. These counts move charge from anions to cations, so they compare only between sites with like neighbours, and to about 0.03 electron. In our tests such counts followed large changes of a gradient, but not always those of about 10%.", "Where the asymmetry is near 1, Vzz's sign and axis say little.", "The remaining notes are on the crystal's structure and ground state.", "Its volume ends 6% smaller than in the measured structure from which it began. The calculation leaves out thermal and zero-point expansion."]}, "run_times": {"this_property": ["r²SCAN+rVV10 single point with electric field gradients (37 atoms, 120 k-points): 23 s on 16 vCPUs (AMD EPYC).", "r²SCAN+rVV10 single point (37 atoms, 120 k-points): 29 s on 16 vCPUs (AMD EPYC).", "Together these used 14 vCPU-minutes."]}}